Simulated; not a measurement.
{"formula": "Ta3O6N", "space_group": "Cm", "property": "shifts of the vibrations at Γ with pressure", "method": {"name": "harmonic modes at Γ, from force constants by perturbation theory in r²SCAN, in cells with 2% less and more volume, with the shape and atoms relaxed", "program": "The DFT code, with our own scripts for the modes and their slopes", "known_error": "In our tests on 14 insulators without moments, half of 62 measured slopes, all under 10 cm⁻¹ per GPa, were met within 0.4, and nine in ten within 1.1."}, "notes": ["A Grüneisen parameter is −d ln ν/d ln V, and a slope is that times the frequency over the bulk modulus, both at zero pressure and 0 K.", "A line whose frequency is imaginary or zero is given no shift.", "Under 50 cm⁻¹ neither a Grüneisen parameter nor a slope counts as a value, since a small error in the forces can change them much.", "In our tests, two codes' Grüneisen parameters differed by up to 0.15 for lines above 170 cm⁻¹, and mostly by up to 0.4 for those from 90 to 150, and none under 90 was compared. For a line near 90 cm⁻¹ that pressure softens fast, they were −5.9 and −4.4.", "Polar modes are taken at their transverse frequencies.", "The cell's angles change too, so the axes' changes needn't add up to the volume's.", "A negative frequency is an imaginary one.", "The values leave out spin–orbit coupling.", "The remaining notes are on the crystal's structure and ground state.", "The gap in r²SCAN is typically 20 to 30% too narrow, by our tests."], "caution": "Some of these results are doubtful; see the notes after them.", "values": {"highest_mode_slope_cm-1_per_GPa": 5.6, "highest_mode_gruneisen_parameter": 1.16, "least_gruneisen_parameter_of_modes_from_50_cm-1": null, "modes": [{"frequency_cm-1": -35, "symmetry": "A″", "allowed_in": "Raman and infrared", "gruneisen_parameter": null, "slope_cm-1_per_GPa": null, "kinetic_energy_and_motion": "Ta 98%"}, {"frequency_cm-1": 44, "symmetry": "A″", "allowed_in": "Raman and infrared", "gruneisen_parameter": null, "slope_cm-1_per_GPa": null, "kinetic_energy_and_motion": "Ta 87%"}, {"frequency_cm-1": 51, "symmetry": "A′", "allowed_in": "Raman and infrared", "gruneisen_parameter": -2.0, "slope_cm-1_per_GPa": -0.5, "kinetic_energy_and_motion": "Ta 90%"}, {"frequency_cm-1": 60, "symmetry": "A″", "allowed_in": "Raman and infrared", "gruneisen_parameter": -1.1, "slope_cm-1_per_GPa": -0.3, "kinetic_energy_and_motion": "Ta 94%"}, {"frequency_cm-1": 68, "symmetry": "A′", "allowed_in": "Raman and infrared", "gruneisen_parameter": 2.6, "slope_cm-1_per_GPa": 0.8, "kinetic_energy_and_motion": "Ta 96%"}, {"frequency_cm-1": 82, "symmetry": "A″", "allowed_in": "Raman and infrared", "gruneisen_parameter": 1.6, "slope_cm-1_per_GPa": 0.6, "kinetic_energy_and_motion": "Ta 96%"}, {"frequency_cm-1": 84, "symmetry": "A″", "allowed_in": "Raman and infrared", "gruneisen_parameter": 1.6, "slope_cm-1_per_GPa": 0.6, "kinetic_energy_and_motion": "Ta 93%"}, {"frequency_cm-1": 85, "symmetry": "A′", "allowed_in": "Raman and infrared", "gruneisen_parameter": 1.8, "slope_cm-1_per_GPa": 0.7, "kinetic_energy_and_motion": "Ta 93%"}, {"frequency_cm-1": 92, "symmetry": "A′", "allowed_in": "Raman and infrared", "gruneisen_parameter": 1.2, "slope_cm-1_per_GPa": 0.5, "kinetic_energy_and_motion": "Ta 93%"}, {"frequency_cm-1": 98, "symmetry": "A″", "allowed_in": "Raman and infrared", "gruneisen_parameter": 1.8, "slope_cm-1_per_GPa": 0.8, "kinetic_energy_and_motion": "Ta 97%"}, {"frequency_cm-1": 117, "symmetry": "A″", "allowed_in": "Raman and infrared", "gruneisen_parameter": 2.0, "slope_cm-1_per_GPa": 1.1, "kinetic_energy_and_motion": "Ta 90%"}, {"frequency_cm-1": 121, "symmetry": "A″", "allowed_in": "Raman and infrared", "gruneisen_parameter": 1.6, "slope_cm-1_per_GPa": 0.9, "kinetic_energy_and_motion": "Ta 94%"}, {"frequency_cm-1": 130, "symmetry": "A′", "allowed_in": "Raman and infrared", "gruneisen_parameter": -3.1, "slope_cm-1_per_GPa": -1.9, "kinetic_energy_and_motion": "O 65%, Ta 34%"}, {"frequency_cm-1": 131, "symmetry": "A′", "allowed_in": "Raman and infrared", "gruneisen_parameter": -3.2, "slope_cm-1_per_GPa": -1.9, "kinetic_energy_and_motion": "O 60%, Ta 39%"}, {"frequency_cm-1": 144, "symmetry": "A′", "allowed_in": "Raman and infrared", "gruneisen_parameter": -0.2, "slope_cm-1_per_GPa": -0.1, "kinetic_energy_and_motion": "Ta 73%, O 24%"}, {"frequency_cm-1": 150, "symmetry": "A″", "allowed_in": "Raman and infrared", "gruneisen_parameter": 0.8, "slope_cm-1_per_GPa": 0.6, "kinetic_energy_and_motion": "O 83%, Ta 17%"}, {"frequency_cm-1": 153, "symmetry": "A′", "allowed_in": "Raman and infrared", "gruneisen_parameter": -2.4, "slope_cm-1_per_GPa": -1.7, "kinetic_energy_and_motion": "O 64%, Ta 35%"}, {"frequency_cm-1": 171, "symmetry": "A′", "allowed_in": "Raman and infrared", "gruneisen_parameter": -0.69, "slope_cm-1_per_GPa": -0.6, "kinetic_energy_and_motion": "Ta 50%, O 49%"}, {"frequency_cm-1": 176, "symmetry": "A′", "allowed_in": "Raman and infrared", "gruneisen_parameter": 0.13, "slope_cm-1_per_GPa": 0.1, "kinetic_energy_and_motion": "Ta 67%, O 32%"}, {"frequency_cm-1": 186, "symmetry": "A′", "allowed_in": "Raman and infrared", "gruneisen_parameter": -0.5, "slope_cm-1_per_GPa": -0.4, "kinetic_energy_and_motion": "Ta 57%, O 42%"}, {"frequency_cm-1": 189, "symmetry": "A′", "allowed_in": "Raman and infrared", "gruneisen_parameter": 2.37, "slope_cm-1_per_GPa": 2.1, "kinetic_energy_and_motion": "Ta 48%, O 47%"}, {"frequency_cm-1": 197, "symmetry": "A′", "allowed_in": "Raman and infrared", "gruneisen_parameter": 1.34, "slope_cm-1_per_GPa": 1.2, "kinetic_energy_and_motion": "Ta 82%, O 18%"}, {"frequency_cm-1": 201, "symmetry": "A′", "allowed_in": "Raman and infrared", "gruneisen_parameter": 1.8, "slope_cm-1_per_GPa": 1.7, "kinetic_energy_and_motion": "Ta 70%, O 28%"}, {"frequency_cm-1": 201, "symmetry": "A″", "allowed_in": "Raman and infrared", "gruneisen_parameter": -1.4, "slope_cm-1_per_GPa": -1.3, "kinetic_energy_and_motion": "O 93%"}, {"frequency_cm-1": 206, "symmetry": "A′", "allowed_in": "Raman and infrared", "gruneisen_parameter": 1.83, "slope_cm-1_per_GPa": 1.8, "kinetic_energy_and_motion": "Ta 80%, O 18%"}, {"frequency_cm-1": 209, "symmetry": "A′", "allowed_in": "Raman and infrared", "gruneisen_parameter": -0.32, "slope_cm-1_per_GPa": -0.3, "kinetic_energy_and_motion": "Ta 51%, O 47%"}, {"frequency_cm-1": 214, "symmetry": "A′", "allowed_in": "Raman and infrared", "gruneisen_parameter": -1.76, "slope_cm-1_per_GPa": -1.8, "kinetic_energy_and_motion": "O 85%"}, {"frequency_cm-1": 215, "symmetry": "A″", "allowed_in": "Raman and infrared", "gruneisen_parameter": -1.99, "slope_cm-1_per_GPa": -2.0, "kinetic_energy_and_motion": "O 94%"}, {"frequency_cm-1": 221, "symmetry": "A′", "allowed_in": "Raman and infrared", "gruneisen_parameter": 0.93, "slope_cm-1_per_GPa": 1.0, "kinetic_energy_and_motion": "Ta 74%, O 24%"}, {"frequency_cm-1": 227, "symmetry": "A′", "allowed_in": "Raman and infrared", "gruneisen_parameter": 0.77, "slope_cm-1_per_GPa": 0.8, "kinetic_energy_and_motion": "Ta 55%, O 44%"}, {"frequency_cm-1": 228, "symmetry": "A″", "allowed_in": "Raman and infrared", "gruneisen_parameter": -1.61, "slope_cm-1_per_GPa": -1.7, "kinetic_energy_and_motion": "O 92%"}, {"frequency_cm-1": 231, "symmetry": "A′", "allowed_in": "Raman and infrared", "gruneisen_parameter": -0.17, "slope_cm-1_per_GPa": -0.2, "kinetic_energy_and_motion": "Ta 60%, O 39%"}, {"frequency_cm-1": 231, "symmetry": "A″", "allowed_in": "Raman and infrared", "gruneisen_parameter": -2.16, "slope_cm-1_per_GPa": -2.3, "kinetic_energy_and_motion": "O 91%"}, {"frequency_cm-1": 233, "symmetry": "A′", "allowed_in": "Raman and infrared", "gruneisen_parameter": null, "slope_cm-1_per_GPa": null, "kinetic_energy_and_motion": "O 62%, Ta 37%"}, {"frequency_cm-1": 241, "symmetry": "A″", "allowed_in": "Raman and infrared", "gruneisen_parameter": -1.11, "slope_cm-1_per_GPa": -1.2, "kinetic_energy_and_motion": "O 85%"}, {"frequency_cm-1": 251, "symmetry": "A′", "allowed_in": "Raman and infrared", "gruneisen_parameter": 1.08, "slope_cm-1_per_GPa": 1.3, "kinetic_energy_and_motion": "O 55%, Ta 44%"}, {"frequency_cm-1": 258, "symmetry": "A′", "allowed_in": "Raman and infrared", "gruneisen_parameter": 0.76, "slope_cm-1_per_GPa": 0.9, "kinetic_energy_and_motion": "Ta 54%, O 44%"}, {"frequency_cm-1": 263, "symmetry": "A″", "allowed_in": "Raman and infrared", "gruneisen_parameter": -1.36, "slope_cm-1_per_GPa": -1.7, "kinetic_energy_and_motion": "O 97%"}, {"frequency_cm-1": 264, "symmetry": "A′", "allowed_in": "Raman and infrared", "gruneisen_parameter": -0.2, "slope_cm-1_per_GPa": -0.2, "kinetic_energy_and_motion": "O 78%, Ta 22%"}, {"frequency_cm-1": 265, "symmetry": "A″", "allowed_in": "Raman and infrared", "gruneisen_parameter": -1.51, "slope_cm-1_per_GPa": -1.9, "kinetic_energy_and_motion": "O 98%"}, {"frequency_cm-1": 266, "symmetry": "A′", "allowed_in": "Raman and infrared", "gruneisen_parameter": 0.01, "slope_cm-1_per_GPa": 0.0, "kinetic_energy_and_motion": "O 86%"}, {"frequency_cm-1": 273, "symmetry": "A″", "allowed_in": "Raman and infrared", "gruneisen_parameter": -0.99, "slope_cm-1_per_GPa": -1.3, "kinetic_energy_and_motion": "O 98%"}, {"frequency_cm-1": 275, "symmetry": "A′", "allowed_in": "Raman and infrared", "gruneisen_parameter": 0.16, "slope_cm-1_per_GPa": 0.2, "kinetic_energy_and_motion": "O 87%"}, {"frequency_cm-1": 277, "symmetry": "A″", "allowed_in": "Raman and infrared", "gruneisen_parameter": -0.81, "slope_cm-1_per_GPa": -1.0, "kinetic_energy_and_motion": "O 97%"}, {"frequency_cm-1": 283, "symmetry": "A′", "allowed_in": "Raman and infrared", "gruneisen_parameter": 0.11, "slope_cm-1_per_GPa": 0.1, "kinetic_energy_and_motion": "O 81%, Ta 17%"}, {"frequency_cm-1": 283, "symmetry": "A″", "allowed_in": "Raman and infrared", "gruneisen_parameter": -0.84, "slope_cm-1_per_GPa": -1.1, "kinetic_energy_and_motion": "O 98%"}, {"frequency_cm-1": 293, "symmetry": "A′", "allowed_in": "Raman and infrared", "gruneisen_parameter": -0.7, "slope_cm-1_per_GPa": -0.9, "kinetic_energy_and_motion": "O 88%"}, {"frequency_cm-1": 299, "symmetry": "A′", "allowed_in": "Raman and infrared", "gruneisen_parameter": 0.26, "slope_cm-1_per_GPa": 0.4, "kinetic_energy_and_motion": "O 85%"}, {"frequency_cm-1": 308, "symmetry": "A′", "allowed_in": "Raman and infrared", "gruneisen_parameter": 0.24, "slope_cm-1_per_GPa": 0.3, "kinetic_energy_and_motion": "O 86%"}, {"frequency_cm-1": 321, "symmetry": "A″", "allowed_in": "Raman and infrared", "gruneisen_parameter": -1.01, "slope_cm-1_per_GPa": -1.5, "kinetic_energy_and_motion": "N 72%, O 27%"}, {"frequency_cm-1": 322, "symmetry": "A′", "allowed_in": "Raman and infrared", "gruneisen_parameter": 0.44, "slope_cm-1_per_GPa": 0.7, "kinetic_energy_and_motion": "O 84%"}, {"frequency_cm-1": 328, "symmetry": "A′", "allowed_in": "Raman and infrared", "gruneisen_parameter": 0.65, "slope_cm-1_per_GPa": 1.0, "kinetic_energy_and_motion": "O 86%"}, {"frequency_cm-1": 340, "symmetry": "A′", "allowed_in": "Raman and infrared", "gruneisen_parameter": 0.64, "slope_cm-1_per_GPa": 1.0, "kinetic_energy_and_motion": "O 79%"}, {"frequency_cm-1": 342, "symmetry": "A′", "allowed_in": "Raman and infrared", "gruneisen_parameter": 1.25, "slope_cm-1_per_GPa": 2.0, "kinetic_energy_and_motion": "O 86%"}, {"frequency_cm-1": 373, "symmetry": "A′", "allowed_in": "Raman and infrared", "gruneisen_parameter": 0.78, "slope_cm-1_per_GPa": 1.4, "kinetic_energy_and_motion": "O 92%"}, {"frequency_cm-1": 379, "symmetry": "A′", "allowed_in": "Raman and infrared", "gruneisen_parameter": 0.43, "slope_cm-1_per_GPa": 0.8, "kinetic_energy_and_motion": "O 94%"}, {"frequency_cm-1": 394, "symmetry": "A′", "allowed_in": "Raman and infrared", "gruneisen_parameter": 0.82, "slope_cm-1_per_GPa": 1.5, "kinetic_energy_and_motion": "O 88%"}, {"frequency_cm-1": 429, "symmetry": "A′", "allowed_in": "Raman and infrared", "gruneisen_parameter": 1.16, "slope_cm-1_per_GPa": 2.3, "kinetic_energy_and_motion": "O 86%"}, {"frequency_cm-1": 436, "symmetry": "A′", "allowed_in": "Raman and infrared", "gruneisen_parameter": 1.24, "slope_cm-1_per_GPa": 2.5, "kinetic_energy_and_motion": "O 80%"}, {"frequency_cm-1": 449, "symmetry": "A′", "allowed_in": "Raman and infrared", "gruneisen_parameter": 1.17, "slope_cm-1_per_GPa": 2.4, "kinetic_energy_and_motion": "O 84%"}, {"frequency_cm-1": 476, "symmetry": "A′", "allowed_in": "Raman and infrared", "gruneisen_parameter": 1.18, "slope_cm-1_per_GPa": 2.6, "kinetic_energy_and_motion": "O 89%"}, {"frequency_cm-1": 481, "symmetry": "A′", "allowed_in": "Raman and infrared", "gruneisen_parameter": 1.12, "slope_cm-1_per_GPa": 2.5, "kinetic_energy_and_motion": "N 52%, O 41%; stretches Ta–N"}, {"frequency_cm-1": 494, "symmetry": "A″", "allowed_in": "Raman and infrared", "gruneisen_parameter": 3.25, "slope_cm-1_per_GPa": 7.5, "kinetic_energy_and_motion": "O 94%; stretches Ta–O"}, {"frequency_cm-1": 504, "symmetry": "A″", "allowed_in": "Raman and infrared", "gruneisen_parameter": 3.37, "slope_cm-1_per_GPa": 7.9, "kinetic_energy_and_motion": "O 73%, N 24%; stretches Ta–O"}, {"frequency_cm-1": 506, "symmetry": "A′", "allowed_in": "Raman and infrared", "gruneisen_parameter": 1.11, "slope_cm-1_per_GPa": 2.6, "kinetic_energy_and_motion": "N 67%, O 30%; stretches Ta–N"}, {"frequency_cm-1": 507, "symmetry": "A″", "allowed_in": "Raman and infrared", "gruneisen_parameter": 3.65, "slope_cm-1_per_GPa": 8.6, "kinetic_energy_and_motion": "O 90%; stretches Ta–O"}, {"frequency_cm-1": 516, "symmetry": "A″", "allowed_in": "Raman and infrared", "gruneisen_parameter": 2.99, "slope_cm-1_per_GPa": 7.2, "kinetic_energy_and_motion": "O 67%, N 30%; stretches Ta–O"}, {"frequency_cm-1": 522, "symmetry": "A′", "allowed_in": "Raman and infrared", "gruneisen_parameter": 1.48, "slope_cm-1_per_GPa": 3.6, "kinetic_energy_and_motion": "N 66%, O 30%; stretches Ta–N"}, {"frequency_cm-1": 544, "symmetry": "A′", "allowed_in": "Raman and infrared", "gruneisen_parameter": 1.32, "slope_cm-1_per_GPa": 3.4, "kinetic_energy_and_motion": "N 69%, O 27%; stretches Ta–N"}, {"frequency_cm-1": 575, "symmetry": "A′", "allowed_in": "Raman and infrared", "gruneisen_parameter": 1.16, "slope_cm-1_per_GPa": 3.1, "kinetic_energy_and_motion": "N 77%, O 20%; stretches Ta–N"}, {"frequency_cm-1": 591, "symmetry": "A″", "allowed_in": "Raman and infrared", "gruneisen_parameter": 2.61, "slope_cm-1_per_GPa": 7.2, "kinetic_energy_and_motion": "O 98%; stretches Ta–O"}, {"frequency_cm-1": 596, "symmetry": "A″", "allowed_in": "Raman and infrared", "gruneisen_parameter": 2.54, "slope_cm-1_per_GPa": 7.0, "kinetic_energy_and_motion": "O 98%; stretches Ta–O"}, {"frequency_cm-1": 646, "symmetry": "A″", "allowed_in": "Raman and infrared", "gruneisen_parameter": 2.08, "slope_cm-1_per_GPa": 6.2, "kinetic_energy_and_motion": "O 99%; stretches Ta–O"}, {"frequency_cm-1": 654, "symmetry": "A′", "allowed_in": "Raman and infrared", "gruneisen_parameter": 2.18, "slope_cm-1_per_GPa": 6.6, "kinetic_energy_and_motion": "O 85%; stretches Ta–O"}, {"frequency_cm-1": 690, "symmetry": "A′", "allowed_in": "Raman and infrared", "gruneisen_parameter": 2.18, "slope_cm-1_per_GPa": 7.0, "kinetic_energy_and_motion": "O 82%; stretches Ta–O"}, {"frequency_cm-1": 702, "symmetry": "A′", "allowed_in": "Raman and infrared", "gruneisen_parameter": 2.0, "slope_cm-1_per_GPa": 6.5, "kinetic_energy_and_motion": "O 90%; stretches Ta–O"}, {"frequency_cm-1": 722, "symmetry": "A″", "allowed_in": "Raman and infrared", "gruneisen_parameter": 1.75, "slope_cm-1_per_GPa": 5.9, "kinetic_energy_and_motion": "N 64%, O 35%; stretches Ta–N"}, {"frequency_cm-1": 724, "symmetry": "A′", "allowed_in": "Raman and infrared", "gruneisen_parameter": 2.38, "slope_cm-1_per_GPa": 8.0, "kinetic_energy_and_motion": "O 91%; stretches Ta–O"}, {"frequency_cm-1": 725, "symmetry": "A″", "allowed_in": "Raman and infrared", "gruneisen_parameter": 1.68, "slope_cm-1_per_GPa": 5.7, "kinetic_energy_and_motion": "N 65%, O 34%; stretches Ta–N"}, {"frequency_cm-1": 778, "symmetry": "A′", "allowed_in": "Raman and infrared", "gruneisen_parameter": 1.61, "slope_cm-1_per_GPa": 5.8, "kinetic_energy_and_motion": "O 75%, N 24%; stretches Ta–O"}, {"frequency_cm-1": 781, "symmetry": "A′", "allowed_in": "Raman and infrared", "gruneisen_parameter": 1.63, "slope_cm-1_per_GPa": 5.9, "kinetic_energy_and_motion": "O 77%, N 22%; stretches Ta–O"}, {"frequency_cm-1": 832, "symmetry": "A′", "allowed_in": "Raman and infrared", "gruneisen_parameter": 1.46, "slope_cm-1_per_GPa": 5.7, "kinetic_energy_and_motion": "O 82%, N 16%; stretches Ta–O"}, {"frequency_cm-1": 912, "symmetry": "A′", "allowed_in": "Raman and infrared", "gruneisen_parameter": 1.44, "slope_cm-1_per_GPa": 6.1, "kinetic_energy_and_motion": "O 85%; stretches Ta–O"}, {"frequency_cm-1": 942, "symmetry": "A′", "allowed_in": "Raman and infrared", "gruneisen_parameter": 1.35, "slope_cm-1_per_GPa": 5.9, "kinetic_energy_and_motion": "O 83%, N 15%; stretches Ta–O"}, {"frequency_cm-1": 996, "symmetry": "A′", "allowed_in": "Raman and infrared", "gruneisen_parameter": 1.33, "slope_cm-1_per_GPa": 6.2, "kinetic_energy_and_motion": "O 74%, N 23%; stretches Ta–O"}, {"frequency_cm-1": 998, "symmetry": "A′", "allowed_in": "Raman and infrared", "gruneisen_parameter": 1.36, "slope_cm-1_per_GPa": 6.3, "kinetic_energy_and_motion": "O 86%; stretches Ta–O"}, {"frequency_cm-1": 1039, "symmetry": "A′", "allowed_in": "Raman and infrared", "gruneisen_parameter": 1.16, "slope_cm-1_per_GPa": 5.6, "kinetic_energy_and_motion": "O 97%; stretches Ta–O"}], "bulk_modulus_GPa": 215, "percent_change_of_axes_for_1_percent_of_volume": {"a": 0.35, "b": 0.31, "c": 0.36}}, "structure": {"cell": {"a": 20.724, "b": 3.855, "c": 11.924, "beta": 120}, "sites": [["Ta", "2a", 0, 0, 0], ["Ta", "2a", 0.0238, 0, 0.7457], ["Ta", "2a", 0.1027, 0, 0.3717], ["Ta", "2a", 0.2098, 0, 0.7411], ["Ta", "2a", 0.6284, 0, 0.0036], ["Ta", "2a", 0.7354, 0, 0.3705], ["Ta", "2a", 0.8113, 0, 0.0002], ["Ta", "2a", 0.8391, 0, 0.7391], ["Ta", "2a", 0.9199, 0, 0.373], ["O", "2a", 0.0184, 0, 0.3846], ["O", "2a", 0.0474, 0, 0.1844], ["O", "2a", 0.1269, 0, 0.7587], ["O", "2a", 0.1661, 0, 0.5629], ["O", "2a", 0.2104, 0, 0.37], ["O", "2a", 0.2946, 0, 0.9596], ["O", "2a", 0.3216, 0, 0.7477], ["O", "2a", 0.4187, 0, 0.3721], ["O", "2a", 0.5175, 0, 0.0019], ["O", "2a", 0.5477, 0, 0.7915], ["O", "2a", 0.6287, 0, 0.3742], ["O", "2a", 0.6715, 0, 0.1816], ["O", "2a", 0.7153, 0, 0.9959], ["O", "2a", 0.7904, 0, 0.559], ["O", "2a", 0.8199, 0, 0.3586], ["O", "2a", 0.8718, 0, 0.1776], ["O", "2a", 0.8957, 0, 0.9591], ["O", "2a", 0.9689, 0, 0.5671], ["N", "2a", 0.0923, 0, 0.969], ["N", "2a", 0.7481, 0, 0.7832], ["N", "2a", 0.9438, 0, 0.7915]], "relaxed_in": "r²SCAN", "starting_structure": "a calculated one from the Materials Project"}, "ground_state": {"method": "r²SCAN", "program": "dft", "energy_above_hull_meV_per_atom": 9, "magnetic_order": "none"}, "notes_on_the_results": {"notes": ["The line at 233 cm⁻¹ moves too unevenly on the two sides to have a single slope. Squeezing and stretching give Grüneisen parameters of 1.41 and 0.73. Any other figure for such a line is the mean of the two sides', and counts as no value.", "The lowest frequency is too near zero to tell whether the crystal would distort, since for such a vibration a real one under 60 cm⁻¹ can't be told from an imaginary one.", "Its harmonic spectrum, by frozen waves, has a mode of 35i cm⁻¹ at Γ, so the crystal may distort at 0 K, and all of this is for the undistorted structure."]}, "run_times": {"this_property": ["r²SCAN relaxation in a fixed cell, 7 runs (30 atoms, 96 k-points): from 64 s (5 steps) to 1.7 min (8 steps) on 16 vCPUs (AMD EPYC), summing to 9.3 min.", "r²SCAN DFPT Γ-point phonons with their ground state, 3 runs (30 atoms, 40 k-points): 75 to 79 s each on 16 vCPUs (AMD EPYC), summing to 3.9 min.", "Together these used 3.5 vCPU-hours."]}}